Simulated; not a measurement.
{"material": "amorphous SiO₂/largely crystalline HfO₂ with an oxide layer of 50% Ca and 50% La", "family": "dipole layers between amorphous silica and largely crystalline hafnia", "design": {"dopant": "Ca", "codopant": "La", "share": 50}, "added_cations_1e14_per_cm2": {"Ca": 3.63, "La": 3.63}, "method": "Learned potentials made this structure. NEP89 quenched the two films, and PET-MAD relaxed them, and then, with every mass set to 25 u, melted the middle of the stack at 5000 K, held it at 3200 K for 4.5 ps, cooled it to 1400 K in 9 ps and then to 100 K, and relaxed it. r²SCAN at 500 eV (PAW, Γ point, dipole correction) then relaxed it for up to 12 steps, towards 0.12 eV/Å. Atoms tagged 0 stayed where the potentials put them, and those tagged 2 moved as one body. The undoped stacks' and crystalline oxides' values were calculated beforehand in the DFT code, with the same PAW files. A threshold shift is the vacuum step of a blank, which is the same stack with a layer of HfO₂, less this stack's.", "check_against_measurements": "This method missed its check: for six elements, differences between mean shifts were 0.32 V off, where 0.25 was allowed and predicting no change gives 0.44. That supports a large change's direction, and not its size. The other quantities are unchecked. No measured shift was compared for Ca.", "limits": "There is no silicon channel, gate metal or fixed charge, and the layer was put at the interface by hand. The potentials have no explicit long-range electrostatics. PET-MAD's energies favour large dipoles more than r²SCAN's do, so it probably exaggerates differences between layers. The slab's free faces can set its gap. The melt's height is fixed by an assumed volume for each oxide, which the added thickness mostly repeats.", "note": "This is one small glass. Its step scatters from glass to glass by 0.6 to 1.2 V, depending on the layer, so only the mean of many is a prediction. A state's shares are as the DFT code divides it among the atoms, and another division would give other shares.", "zero_of_the_shifts": "The blank only adds HfO₂ to HfO₂, which should shift nothing, yet its vacuum step lies 0.26 ± 0.05 V from that of the stack with no layer, for an unknown cause. So the zero of these shifts is unsure by about that much, and those from the blank were mostly more negative than the measured ones.", "threshold_shift_of_all_cells_V": {"mean": -0.722, "standard_error": 0.076, "cells": 127, "mean_from_the_stack_with_no_layer": -0.454}, "r2SCAN": {"vacuum_step_hafnia_less_silica_eV": 0.748, "slab_gap_eV": 2.999, "highest_filled_state_shares": {"O": 0.95, "Si": 0.0, "Hf": 0.05, "La": 0.0, "Ca": 0.0}, "lowest_empty_state_shares": {"O": 0.13, "Si": 0.02, "Hf": 0.0, "La": 0.84, "Ca": 0.01}, "threshold_shift_V": -2.17, "largest_force_left_eV_per_angstrom": 0.05, "dopants": {"Ca": {"effective_coordination_number": 4.79, "oxygen_bond_angstrom": 2.357, "share_of_its_oxygens_on_Si": 0.58, "share_of_its_oxygens_on_Hf": 0.53}, "La": {"effective_coordination_number": 5.41, "oxygen_bond_angstrom": 2.416, "share_of_its_oxygens_on_Si": 0.62, "share_of_its_oxygens_on_Hf": 0.38}}, "Si_O_Si_bridges": 41, "oxygens_on_one_Si": 14, "O_O_bonds": 0}, "structure_from_the_learned_potentials": {"cell_angstrom": [10.5, 10.5, 29.0], "elements": "O O Si O O O O O O Si Si O Si Si Si O O O Si O O O Si O O O Si Si O O Si O O O Si O Si O O Si O O O O O Si O Si O Si Si O O Si Si Si O O O O O Si O O O O Si Si O O O O Hf Hf O Hf O O Hf O Hf O O Hf Hf O Hf O Hf O O O O O O Hf O O O O O Hf O Hf O O Hf Hf O O Hf O O O O O O O O O Hf O O O O Hf O O Hf Hf Hf O O Hf O Hf Hf O O O O O Hf O La O Ca O O O O La O Ca Ca O Ca La O O O La", "tags": "100001000111110101000100000111101001000111011101100111001001000100101010111212121111222121222211111122111121212122212122121122121111222222221122111111111111111111", "positions_angstrom": [[5.105, 4.455, 10.085], [2.27, 1.735, 8.326], [4.449, 5.534, 6.128], [8.019, 7.15, 5.135], [8.524, 3.012, 6.36], [1.626, 3.769, 9.871], [5.318, 6.712, 5.387], [0.569, 9.319, 8.576], [6.514, 10.289, 7.626], [2.982, 0.801, 9.441], [2.31, 1.882, 15.23], [5.984, 8.434, 9.762], [0.52, 7.271, 14.861], [5.074, 1.098, 11.564], [6.81, 8.898, 8.443], [10.156, 2.443, 11.184], [5.598, 1.404, 5.763], [8.353, 9.042, 9.094], [6.651, 0.181, 6.028], [6.735, 7.722, 7.333], [9.37, 0.597, 7.779], [4.731, 10.147, 12.193], [8.494, 4.187, 7.472], [1.124, 5.967, 8.251], [9.398, 8.479, 6.826], [2.342, 7.92, 7.104], [1.857, 1.486, 6.738], [1.213, 2.562, 10.855], [6.698, 1.287, 11.573], [2.757, 6.006, 10.206], [7.737, 0.738, 12.776], [7.057, 4.287, 8.173], [3.578, 4.704, 12.293], [2.818, 5.676, 6.034], [5.484, 4.293, 8.518], [3.006, 3.276, 14.557], [4.62, 2.615, 6.26], [8.17, 0.663, 5.591], [8.886, 5.684, 7.056], [6.295, 7.436, 11.042], [3.302, 1.471, 16.404], [1.806, 2.864, 12.361], [1.88, 10.378, 6.506], [4.891, 6.704, 11.434], [8.894, 10.234, 12.217], [1.31, 5.384, 9.744], [4.791, 5.529, 7.723], [3.273, 3.25, 12.967], [8.501, 1.928, 13.517], [1.972, 9.331, 7.739], [1.638, 6.504, 6.784], [2.255, 0.658, 14.196], [4.422, 1.186, 10.074], [4.068, 5.42, 10.922], [9.27, 1.555, 6.456], [6.573, 7.714, 5.713], [0.751, 2.32, 15.497], [0.367, 1.914, 6.179], [4.869, 4.063, 5.528], [6.781, 10.402, 13.851], [4.868, 2.918, 7.862], [9.285, 6.987, 6.174], [3.149, 9.836, 8.731], [4.801, 8.675, 14.434], [9.59, 3.572, 8.5], [6.321, 9.27, 5.241], [5.656, 9.362, 13.295], [9.541, 9.507, 8.082], [1.866, 1.061, 10.622], [3.066, 2.214, 5.941], [0.011, 5.74, 10.634], [0.346, 6.641, 5.783], [4.942, 4.369, 19.796], [8.466, 4.286, 19.733], [10.124, 0.422, 20.087], [3.156, 0.728, 22.327], [5.146, 3.355, 17.836], [8.405, 9.819, 21.849], [4.806, 9.605, 19.656], [6.654, 7.414, 23.862], [6.651, 1.806, 18.594], [10.198, 3.222, 19.769], [10.208, 5.732, 20.209], [5.15, 5.043, 16.494], [10.155, 5.975, 22.339], [3.151, 4.601, 23.812], [8.409, 3.31, 23.435], [1.772, 8.294, 15.006], [4.907, 8.562, 23.433], [6.571, 8.509, 19.764], [1.407, 7.091, 22.046], [4.904, 1.846, 22.042], [4.906, 7.093, 22.044], [3.153, 9.852, 23.795], [10.257, 6.833, 16.275], [8.386, 9.666, 19.646], [1.634, 0.372, 18.138], [1.225, 5.911, 14.279], [4.937, 0.661, 18.292], [1.443, 8.217, 18.134], [10.154, 7.413, 23.861], [3.156, 5.974, 22.339], [3.142, 0.477, 20.176], [1.427, 4.31, 19.733], [8.121, 0.434, 18.079], [6.614, 3.179, 20.074], [6.655, 5.978, 22.336], [3.15, 1.744, 18.457], [10.159, 2.161, 23.855], [1.662, 3.134, 17.992], [8.406, 8.565, 23.434], [6.604, 8.312, 12.397], [8.41, 4.57, 21.856], [1.41, 1.845, 22.037], [1.401, 9.817, 21.848], [8.17, 3.072, 18.049], [6.658, 9.857, 23.805], [3.363, 5.972, 16.462], [4.911, 9.818, 21.849], [10.16, 4.603, 23.813], [1.377, 9.6, 19.719], [3.156, 2.158, 23.862], [6.734, 5.705, 20.214], [4.967, 5.921, 18.47], [4.901, 4.567, 21.856], [4.905, 3.31, 23.437], [8.509, 5.741, 18.338], [6.656, 4.604, 23.807], [3.094, 7.032, 18.532], [6.84, 6.923, 18.536], [10.198, 7.008, 18.469], [3.126, 5.713, 20.185], [8.404, 7.094, 22.044], [10.157, 0.726, 22.329], [6.655, 2.164, 23.858], [1.406, 8.561, 23.433], [6.655, 0.728, 22.33], [3.158, 7.411, 23.865], [10.155, 9.855, 23.804], [8.407, 1.845, 22.042], [4.42, 8.498, 17.902], [3.283, 3.187, 19.921], [1.408, 3.31, 23.435], [1.406, 4.566, 21.854], [0.119, 1.073, 13.316], [10.103, 8.447, 19.886], [3.206, 9.609, 16.145], [4.433, 2.263, 12.482], [6.693, 0.501, 20.212], [8.424, 8.238, 17.963], [9.77, 7.852, 13.952], [8.788, 4.204, 10.531], [5.11, 5.112, 14.572], [8.201, 7.77, 15.717], [1.333, 4.684, 16.218], [7.563, 6.469, 10.87], [9.152, 8.012, 11.831], [3.514, 6.641, 14.132], [6.562, 6.475, 16.54], [1.348, 5.702, 18.26], [3.124, 8.427, 20.068], [10.136, 1.754, 17.909]]}, "structure_after_r2SCAN": {"cell_angstrom": [10.5, 10.5, 29.0], "elements": "O O Si O O O O O O Si Si O Si Si Si O O O Si O O O Si O O O Si Si O O Si O O O Si O Si O O Si O O O O O Si O Si O Si Si O O Si Si Si O O O O O Si O O O O Si Si O O O O Hf Hf O Hf O O Hf O Hf O O Hf Hf O Hf O Hf O O O O O O Hf O O O O O Hf O Hf O O Hf Hf O O Hf O O O O O O O O O Hf O O O O Hf O O Hf Hf Hf O O Hf O Hf Hf O O O O O Hf O La O Ca O O O O La O Ca Ca O Ca La O O O La", "tags": "100001000111110101000100000111101001000111011101100111001001000100101010111212121111222121222211111122111121212122212122121122121111222222221122111111111111111111", "positions_angstrom": [[5.131, 4.501, 10.076], [2.27, 1.735, 8.326], [4.449, 5.534, 6.128], [8.019, 7.15, 5.135], [8.524, 3.012, 6.36], [1.8, 3.799, 9.821], [5.318, 6.712, 5.387], [0.569, 9.319, 8.576], [6.514, 10.289, 7.626], [3.033, 0.81, 9.425], [2.541, 1.891, 15.206], [5.995, 8.459, 9.761], [0.842, 7.242, 14.846], [5.164, 1.132, 11.459], [6.81, 8.898, 8.443], [10.306, 2.511, 11.132], [5.598, 1.404, 5.763], [8.351, 9.053, 9.081], [6.651, 0.181, 6.028], [6.735, 7.722, 7.333], [9.37, 0.597, 7.779], [4.815, 10.211, 12.147], [8.494, 4.187, 7.472], [1.124, 5.967, 8.251], [9.398, 8.479, 6.826], [2.342, 7.92, 7.104], [1.857, 1.486, 6.738], [1.361, 2.622, 10.834], [6.788, 1.304, 11.374], [2.835, 6.072, 10.202], [7.814, 0.93, 12.647], [7.057, 4.287, 8.173], [3.73, 4.784, 12.317], [2.818, 5.676, 6.034], [5.484, 4.293, 8.518], [3.236, 3.283, 14.524], [4.62, 2.615, 6.26], [8.17, 0.663, 5.591], [8.886, 5.684, 7.056], [6.395, 7.519, 11.064], [3.571, 1.433, 16.326], [1.941, 2.976, 12.331], [1.88, 10.378, 6.506], [4.998, 6.772, 11.451], [9.027, 10.389, 12.298], [1.402, 5.397, 9.745], [4.791, 5.529, 7.723], [3.424, 3.305, 12.931], [8.496, 2.258, 13.22], [1.972, 9.331, 7.739], [1.638, 6.504, 6.784], [2.312, 0.761, 14.09], [4.506, 1.18, 9.972], [4.148, 5.503, 10.934], [9.27, 1.555, 6.456], [6.573, 7.714, 5.713], [1.005, 2.392, 15.557], [0.367, 1.914, 6.179], [4.869, 4.063, 5.528], [6.844, 10.657, 13.745], [4.868, 2.918, 7.862], [9.285, 6.987, 6.174], [3.149, 9.836, 8.731], [4.997, 8.796, 14.442], [9.59, 3.572, 8.5], [6.321, 9.27, 5.241], [5.778, 9.517, 13.283], [9.541, 9.507, 8.082], [1.99, 1.108, 10.643], [3.066, 2.214, 5.941], [0.115, 5.686, 10.658], [0.346, 6.641, 5.783], [5.343, 4.367, 19.827], [8.866, 4.305, 19.758], [10.546, 0.435, 20.093], [3.576, 0.74, 22.345], [5.511, 3.347, 17.828], [8.826, 9.832, 21.866], [5.218, 9.636, 19.678], [7.074, 7.427, 23.879], [7.062, 1.812, 18.602], [10.612, 3.253, 19.807], [10.622, 5.751, 20.22], [5.53, 5.05, 16.508], [10.575, 5.988, 22.356], [3.572, 4.614, 23.83], [8.829, 3.323, 23.452], [2.064, 8.288, 14.996], [5.327, 8.575, 23.45], [6.977, 8.522, 19.783], [1.827, 7.104, 22.064], [5.324, 1.858, 22.059], [5.326, 7.106, 22.061], [3.573, 9.864, 23.813], [10.643, 6.795, 16.287], [8.799, 9.674, 19.668], [2.064, 0.368, 18.139], [1.557, 5.893, 14.262], [5.346, 0.679, 18.276], [1.875, 8.243, 18.126], [10.574, 7.426, 23.879], [3.576, 5.987, 22.356], [3.559, 0.502, 20.168], [1.848, 4.324, 19.764], [8.536, 0.441, 18.097], [7.01, 3.184, 20.082], [7.075, 5.99, 22.353], [3.576, 1.767, 18.436], [10.579, 2.173, 23.873], [2.084, 3.161, 18.003], [8.826, 8.578, 23.451], [6.73, 8.452, 12.376], [8.831, 4.582, 21.873], [1.83, 1.858, 22.054], [1.821, 9.829, 21.866], [8.574, 3.095, 18.077], [7.078, 9.87, 23.822], [3.754, 6.007, 16.479], [5.331, 9.83, 21.867], [10.58, 4.616, 23.83], [1.797, 9.616, 19.744], [3.576, 2.17, 23.879], [7.144, 5.713, 20.227], [5.368, 5.917, 18.488], [5.321, 4.58, 21.874], [5.325, 3.323, 23.454], [8.916, 5.762, 18.356], [7.076, 4.616, 23.824], [3.512, 7.04, 18.583], [7.23, 6.931, 18.58], [10.61, 7.017, 18.509], [3.544, 5.714, 20.208], [8.824, 7.107, 22.062], [10.578, 0.738, 22.346], [7.076, 2.176, 23.875], [1.826, 8.573, 23.451], [7.076, 0.741, 22.348], [3.578, 7.424, 23.882], [10.575, 9.868, 23.821], [8.827, 1.858, 22.06], [4.825, 8.512, 17.94], [3.699, 3.183, 19.93], [1.828, 3.322, 23.452], [1.826, 4.578, 21.871], [0.182, 1.355, 13.406], [10.528, 8.461, 19.902], [3.371, 9.566, 16.331], [4.559, 2.34, 12.342], [7.1, 0.511, 20.214], [8.833, 8.244, 17.995], [10.052, 7.802, 13.97], [8.84, 4.214, 10.624], [5.447, 5.116, 14.588], [8.598, 7.692, 15.806], [1.703, 4.723, 16.269], [7.674, 6.573, 10.893], [9.228, 8.147, 11.964], [3.847, 6.673, 14.184], [6.951, 6.461, 16.57], [1.767, 5.727, 18.293], [3.538, 8.436, 20.101], [10.551, 1.775, 18.01]]}, "run_times": ["melt and quench of 2 cells with the learned potential PET-MAD, 64 runs (162 atoms): 2,109 to 5,651 s each on 4 vCPUs (AMD EPYC, Intel Xeon).", "r²SCAN relaxation, 128 runs (162 atoms): 99 to 1,797 s each on 16 vCPUs (AMD EPYC, Intel Xeon).", "HSE06 single point, 4 runs (162 atoms): 420 to 709 s each on 16 vCPUs (AMD EPYC)."]}